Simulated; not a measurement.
{"material": "amorphous Al₀.₈Si₀.₂O₁.₆ on InGaAs₂", "family": "amorphous insulators on silicon, germanium and other cubic channels", "design": {"channel": "InGaAs2", "host": "Al", "guest": "Si", "share": 0.2, "nitrogen": 0}, "what": "one periodic stack of amorphous Al₀.₈Si₀.₂O₁.₆ and InGaAs₂(001), with two interfaces", "formula": "Al52Ga24In24As40O116Si13", "method": "A stack is periodic, with two abrupt interfaces on InGaAs₂(001), and has no native oxide, interlayer, hydrogen or fixed charge. Both of the channel's faces end in Ga and In. The insulator has just enough extra anions to take the electrons of the faces' cut bonds. The channel is an unstrained, ordered cell of eight atoms, and not a random alloy. The insulator was melted and quenched between the faces by the learned potential PET-MAD, with every mass set to 25 u, under restraints that keep the channel whole, its back bonds free of anions, the anions apart and the film unpolarised. Then r²SCAN relaxed it for up to about eight steps at one k-point, with the channel's inner planes held, and lined up the two sides by the potentials at their atoms. The insulator's edges are medians over 6 cells of the glass alone, which PET-MAD quenched and r²SCAN relaxed. They are from PBE0 with 1/ε∞ of exact exchange, in one snapshot of PET-MAD's zero-point and 300 K vibrations. The channel's edges are HSE06's at r²SCAN's lattice, with the valence edge raised as spin–orbit coupling raises r²SCAN's. The code is our DFT code, but for the channel's lattice and spin–orbit shift and the glass's ε∞, which are VASP's.", "check_against_measurements": {"summary": "This method failed its check, against internal photoemission from one group on 12 channels and photoemission from seven groups on silicon. Between channels, a change in the insulator's conduction edge over the channel's valence edge was 0.68 eV off (root mean square), where 0.5 was allowed and predicting no change gives 0.70. A change of insulator was 0.69 eV off for electrons, against 0.64, and 0.87 for holes, against 0.92. Without silica, both were about twice as far off as predicting no change. Against internal photoemission, the conduction edges of insulators other than silica lay 0.5 eV too low on silicon, on average, and 0.5 eV too high on germanium. Barriers for holes were 0.7 eV too high on average, and Al₂O₃'s and HfO₂'s on silicon 0.9 to 2.3 eV too high. Nine of the alloy channels weren't compared, SiGe among them. The channel's gap, which the barrier for electrons subtracts, is unchecked, as are the density, the permittivity and the bonds.", "properties": {}}, "caveats": ["The potential feels no long-range field, and it sets where the ions near the interface end up, and so the interface's dipole. Melting eight pairs again in r²SCAN moved their mean barriers by up to 0.7 eV, and the standard errors leave that out.", "A stack has a gap if r²SCAN gives it over 0.3 eV at its one k-point. The others are averaged in, and the mean is unsound if they are the majority.", "By our own rule, a cell is partly crystallised if its cations' strongest Bragg peak is over half a perfect crystal's. Glassy ones have 0.15 to 0.4 of it, and some lie between.", "The hybrid's gaps of these glasses can miss those of real films by about 2 eV either way. Silica's is 9.9 eV against a measured 8.9 (Afanas'ev and Stesmans, 2000)."], "against_photoemission": "This very pair wasn't compared. In the check's Al₂O₃ on InGaAs₂, the insulator's conduction edge over the channel's valence edge is 0.27 eV below one group's measured value, and the barrier for holes is 1.33 eV above what follows from that group's gap of the insulator. This design may miss by another amount.", "this_stack": {"electron_barrier_ev": 4.235, "hole_barrier_ev": 2.777, "r2scan_gap_at_one_k_point_ev": 1.508}, "mean_of_all_stacks": {"electron_barrier_ev": 3.652, "hole_barrier_ev": 3.361, "percent_with_a_gap": 100.0}, "partly_crystallised": false, "strongest_bragg_peak_of_the_cations": 0.16, "mean_atom_of_the_channel_faces": {"bonds_to_insulator_anions": 2.188, "bonds_to_insulator_cations": 0.438, "bonds_along_the_face": 0.0, "share_with_under_four_bonds": 0.0}, "largest_force_left_ev_angstrom": 0.117, "quench_ps": 13.8, "structure_from_learned_potential": {"lattice_angstrom": [[11.782, 0.0, 0.0], [0.0, 11.782, 0.0], [0.0, 0.0, 32.575]], "sites_fractional": [["Ga", 0.0316, 0.0377, 0.4602], ["In", 0.2838, 0.2742, 0.4476], ["Ga", 0.0155, 0.5185, 0.4474], ["In", 0.2398, 0.7383, 0.4513], ["Ga", 0.4566, 0.9679, 0.4429], ["In", 0.7935, 0.2967, 0.455], ["Ga", 0.4973, 0.491, 0.4484], ["In", 0.7386, 0.7598, 0.4546], ["As", 0.1249, 0.3823, 0.4071], ["As", 0.3857, 0.1291, 0.4018], ["As", 0.1077, 0.8806, 0.4116], ["As", 0.3901, 0.6288, 0.4073], ["As", 0.6276, 0.3766, 0.4069], ["As", 0.8965, 0.1377, 0.4125], ["As", 0.613, 0.8793, 0.4044], ["As", 0.8849, 0.6405, 0.4064], ["Ga", 0.0045, 0.2544, 0.3622], ["In", 0.244, 0.9966, 0.3622], ["Ga", 0.0002, 0.7574, 0.3619], ["In", 0.2561, 0.5063, 0.3607], ["Ga", 0.5077, 0.2521, 0.3604], ["In", 0.7552, 0.009, 0.3638], ["Ga", 0.5036, 0.753, 0.3604], ["In", 0.757, 0.5078, 0.3614], ["As", 0.1151, 0.125, 0.3165], ["As", 0.385, 0.375, 0.3165], ["As", 0.1151, 0.625, 0.3165], ["As", 0.385, 0.875, 0.3165], ["As", 0.6151, 0.125, 0.3165], ["As", 0.885, 0.375, 0.3165], ["As", 0.6151, 0.625, 0.3165], ["As", 0.885, 0.875, 0.3165], ["Ga", 0.0, 0.0, 0.2713], ["In", 0.25, 0.25, 0.2713], ["Ga", 0.0, 0.5, 0.2713], ["In", 0.25, 0.75, 0.2713], ["Ga", 0.5, 0.0, 0.2713], ["In", 0.75, 0.25, 0.2713], ["Ga", 0.5, 0.5, 0.2713], ["In", 0.75, 0.75, 0.2713], ["As", 0.1151, 0.375, 0.226], ["As", 0.385, 0.125, 0.226], ["As", 0.1151, 0.875, 0.226], ["As", 0.385, 0.625, 0.226], ["As", 0.6151, 0.375, 0.226], ["As", 0.885, 0.125, 0.226], ["As", 0.6151, 0.875, 0.226], ["As", 0.885, 0.625, 0.226], ["Ga", 0.0, 0.25, 0.1808], ["In", 0.25, 0.0, 0.1808], ["Ga", 0.0, 0.75, 0.1808], ["In", 0.25, 0.5, 0.1808], ["Ga", 0.5, 0.25, 0.1808], ["In", 0.75, 0.0, 0.1808], ["Ga", 0.5, 0.75, 0.1808], ["In", 0.75, 0.5, 0.1808], ["As", 0.1151, 0.125, 0.1356], ["As", 0.385, 0.375, 0.1356], ["As", 0.1151, 0.625, 0.1356], ["As", 0.385, 0.875, 0.1356], ["As", 0.6151, 0.125, 0.1356], ["As", 0.885, 0.375, 0.1356], ["As", 0.6151, 0.625, 0.1356], ["As", 0.885, 0.875, 0.1356], ["Ga", 0.0072, 0.9987, 0.0898], ["In", 0.2435, 0.2551, 0.09], ["Ga", 0.0029, 0.4999, 0.0912], ["In", 0.2502, 0.7501, 0.0882], ["Ga", 0.496, 0.0029, 0.0931], ["In", 0.7506, 0.2513, 0.0907], ["Ga", 0.4973, 0.504, 0.0904], ["In", 0.7492, 0.7505, 0.09], ["As", 0.1271, 0.394, 0.0424], ["As", 0.3785, 0.1238, 0.0468], ["As", 0.1138, 0.8724, 0.0405], ["As", 0.3925, 0.6333, 0.04], ["As", 0.6102, 0.3773, 0.047], ["As", 0.91, 0.1454, 0.0472], ["As", 0.6143, 0.8865, 0.0506], ["As", 0.8861, 0.6203, 0.0472], ["Ga", 0.9868, 0.296, 0.9999], ["In", 0.2688, 0.9825, 0.9994], ["Ga", 0.9822, 0.7501, 0.9983], ["In", 0.2732, 0.5041, 0.9907], ["Ga", 0.5194, 0.2276, 0.0068], ["In", 0.7597, 0.025, 0.0149], ["Ga", 0.5039, 0.7754, 0.9988], ["In", 0.7604, 0.4866, 0.0043], ["O", 0.6339, 0.1287, 0.8902], ["Al", 0.225, 0.971, 0.5843], ["O", 0.0405, 0.2951, 0.7474], ["O", 0.193, 0.8748, 0.6303], ["O", 0.1718, 0.1262, 0.7173], ["O", 0.9793, 0.032, 0.5128], ["Si", 0.9815, 0.3662, 0.6267], ["O", 0.8524, 0.8828, 0.479], ["O", 0.6677, 0.5404, 0.9544], ["O", 0.5559, 0.3394, 0.7392], ["Al", 0.4858, 0.1105, 0.6175], ["O", 0.7295, 0.188, 0.8172], ["O", 0.4235, 0.9622, 0.8411], ["Al", 0.573, 0.3413, 0.607], ["Al", 0.9888, 0.1279, 0.5705], ["Al", 0.5687, 0.0086, 0.5303], ["O", 0.4833, 0.198, 0.9508], ["Si", 0.5404, 0.6632, 0.5204], ["Al", 0.9434, 0.0567, 0.9019], ["Al", 0.2182, 0.5538, 0.8187], ["O", 0.4002, 0.8754, 0.9753], ["O", 0.9398, 0.1384, 0.7172], ["Al", 0.4594, 0.4642, 0.8492], ["Al", 0.3791, 0.9164, 0.9228], ["O", 0.833, 0.8609, 0.5553], ["Al", 0.3834, 0.3663, 0.53], ["Al", 0.9086, 0.7874, 0.5165], ["O", 0.5692, 0.4619, 0.8917], ["Al", 0.8186, 0.7926, 0.6039], ["Al", 0.554, 0.801, 0.5928], ["O", 0.2737, 0.8498, 0.5541], ["Si", 0.0541, 0.9111, 0.6326], ["O", 0.7745, 0.3304, 0.8823], ["Si", 0.8996, 0.7987, 0.8953], ["Al", 0.6822, 0.6597, 0.9187], ["Al", 0.7472, 0.8417, 0.9647], ["O", 0.5002, 0.9978, 0.9105], ["Si", 0.1978, 0.1578, 0.5197], ["O", 0.9614, 0.287, 0.8299], ["O", 0.4355, 0.7831, 0.7622], ["O", 0.7977, 0.2927, 0.7525], ["O", 0.9182, 0.4702, 0.7394], ["Al", 0.8351, 0.9884, 0.5226], ["Al", 0.2141, 0.4863, 0.599], ["O", 0.6385, 0.1208, 0.7373], ["O", 0.5145, 0.1354, 0.8249], ["O", 0.7968, 0.6473, 0.6067], ["O", 0.2677, 0.6628, 0.7882], ["Al", 0.6948, 0.4479, 0.8587], ["Al", 0.8565, 0.6537, 0.843], ["O", 0.9932, 0.3526, 0.675], ["O", 0.3646, 0.7976, 0.8937], ["O", 0.3385, 0.6322, 0.71], ["Al", 0.9018, 0.3022, 0.7123], ["Al", 0.58, 0.4725, 0.7661], ["Al", 0.4098, 0.9063, 0.791], ["O", 0.7023, 0.2603, 0.5959], ["O", 0.8972, 0.4388, 0.477], ["O", 0.135, 0.6038, 0.4825], ["Al", 0.3654, 0.1106, 0.8117], ["O", 0.7695, 0.2734, 0.6792], ["O", 0.4668, 0.6368, 0.9346], ["O", 0.2599, 0.0441, 0.5377], ["O", 0.8796, 0.6354, 0.7924], ["Al", 0.2949, 0.3079, 0.8379], ["O", 0.9699, 0.6879, 0.8791], ["O", 0.3089, 0.0077, 0.7763], ["O", 0.641, 0.4711, 0.6186], ["O", 0.3564, 0.0161, 0.6131], ["Al", 0.2186, 0.1234, 0.901], ["Al", 0.1401, 0.3492, 0.9195], ["O", 0.3433, 0.2472, 0.7879], ["O", 0.5695, 0.1067, 0.5702], ["Al", 0.6893, 0.9458, 0.6648], ["O", 0.1955, 0.6307, 0.5687], ["O", 0.0614, 0.1014, 0.7875], ["O", 0.8569, 0.1682, 0.9203], ["Si", 0.3739, 0.6549, 0.7572], ["O", 0.8075, 0.4441, 0.8135], ["Si", 0.4556, 0.6988, 0.8896], ["O", 0.6788, 0.8509, 0.6201], ["O", 0.3238, 0.4483, 0.8209], ["Al", 0.8713, 0.5305, 0.5196], ["O", 0.8404, 0.1062, 0.5613], ["Al", 0.6023, 0.0891, 0.9419], ["O", 0.5767, 0.532, 0.4996], ["Al", 0.2951, 0.0547, 0.7239], ["O", 0.9517, 0.9123, 0.9127], ["O", 0.7579, 0.4851, 0.5512], ["Al", 0.3236, 0.7177, 0.5709], ["Al", 0.8915, 0.3234, 0.9216], ["O", 0.404, 0.6678, 0.5288], ["Al", 0.8267, 0.2971, 0.8041], ["O", 0.7089, 0.9781, 0.952], ["O", 0.8026, 0.0599, 0.6462], ["O", 0.1367, 0.558, 0.8641], ["O", 0.6993, 0.0479, 0.511], ["O", 0.2894, 0.1511, 0.8552], ["Al", 0.0497, 0.4169, 0.8454], ["O", 0.4723, 0.5676, 0.7675], ["O", 0.8067, 0.7485, 0.9281], ["O", 0.3017, 0.2463, 0.5129], ["O", 0.3056, 0.4382, 0.5634], ["O", 0.102, 0.2031, 0.5495], ["Al", 0.0104, 0.1435, 0.834], ["O", 0.5678, 0.047, 0.6573], ["O", 0.5228, 0.3619, 0.5539], ["O", 0.6457, 0.9701, 0.839], ["Al", 0.5864, 0.8275, 0.7497], ["O", 0.5009, 0.892, 0.5521], ["O", 0.0901, 0.4127, 0.6046], ["Si", 0.5397, 0.0373, 0.8625], ["O", 0.8605, 0.3681, 0.9742], ["Si", 0.2776, 0.5124, 0.6936], ["Si", 0.826, 0.5256, 0.7701], ["Al", 0.4062, 0.2903, 0.7376], ["Al", 0.6402, 0.4159, 0.5281], ["O", 0.3448, 0.8735, 0.4699], ["O", 0.5358, 0.9693, 0.7683], ["O", 0.3611, 0.9469, 0.6952], ["Al", 0.5211, 0.0289, 0.7104], ["O", 0.4262, 0.6102, 0.8552], ["O", 0.0503, 0.7648, 0.527], ["O", 0.8836, 0.0771, 0.8528], ["O", 0.3989, 0.3989, 0.4759], ["O", 0.7522, 0.5858, 0.874], ["Al", 0.0656, 0.4438, 0.7451], ["O", 0.0337, 0.2732, 0.9462], ["Al", 0.7053, 0.1728, 0.5505], ["O", 0.4772, 0.2529, 0.6299], ["O", 0.4114, 0.7777, 0.6156], ["Si", 0.0611, 0.159, 0.7425], ["O", 0.1597, 0.328, 0.865], ["O", 0.2768, 0.5246, 0.6445], ["Al", 0.6304, 0.0884, 0.7913], ["O", 0.9571, 0.8219, 0.6218], ["O", 0.9843, 0.4386, 0.8973], ["O", 0.1713, 0.4848, 0.9401], ["O", 0.4028, 0.3364, 0.8763], ["O", 0.8591, 0.8534, 0.9992], ["Si", 0.0972, 0.6369, 0.5317], ["O", 0.5844, 0.7467, 0.4851], ["O", 0.867, 0.4398, 0.6181], ["O", 0.6442, 0.1446, 0.9921], ["O", 0.8347, 0.6648, 0.5019], ["Al", 0.8943, 0.0165, 0.6885], ["O", 0.4163, 0.1455, 0.7198], ["O", 0.1529, 0.5147, 0.7135], ["Al", 0.7667, 0.1746, 0.8717], ["Si", 0.7624, 0.517, 0.6032], ["O", 0.6299, 0.7526, 0.9663], ["O", 0.1577, 0.1337, 0.4719], ["O", 0.4185, 0.4154, 0.9611], ["O", 0.9433, 0.2337, 0.6113], ["O", 0.0737, 0.0098, 0.5945], ["O", 0.0005, 0.5475, 0.5431], ["O", 0.5855, 0.4342, 0.819], ["O", 0.3411, 0.3996, 0.7118], ["O", 0.5926, 0.7485, 0.8818], ["O", 0.0295, 0.9697, 0.6752], ["O", 0.2625, 0.0084, 0.9325], ["O", 0.7049, 0.5329, 0.7489], ["O", 0.7047, 0.2876, 0.5109], ["O", 0.4618, 0.0321, 0.4949], ["Al", 0.6706, 0.8222, 0.8394], ["Al", 0.3419, 0.8908, 0.6462], ["Al", 0.3637, 0.9294, 0.5203], ["O", 0.6557, 0.7721, 0.7911], ["Al", 0.5273, 0.502, 0.9401], ["Al", 0.0664, 0.5825, 0.9118], ["O", 0.0778, 0.1051, 0.8835], ["O", 0.5822, 0.8808, 0.7004], ["O", 0.8169, 0.8037, 0.8535], ["O", 0.7942, 0.9192, 0.7026], ["Al", 0.6773, 0.2586, 0.7223], ["O", 0.0405, 0.6746, 0.9549], ["Al", 0.3943, 0.2963, 0.9273], ["O", 0.2519, 0.2472, 0.9321], ["O", 0.5967, 0.6817, 0.5649], ["O", 0.0987, 0.4713, 0.7973], ["Al", 0.7998, 0.2032, 0.6315]]}, "structure_after_r2scan": {"lattice_angstrom": [[11.782, 0.0, 0.0], [0.0, 11.782, 0.0], [0.0, 0.0, 32.575]], "sites_fractional": [["Ga", 0.0305, 0.0257, 0.4597], ["In", 0.2791, 0.2631, 0.4479], ["Ga", 0.0132, 0.5087, 0.4476], ["In", 0.2402, 0.7263, 0.4521], ["Ga", 0.4539, 0.9605, 0.4429], ["In", 0.7914, 0.2846, 0.4549], ["Ga", 0.4936, 0.4793, 0.4486], ["In", 0.7366, 0.7472, 0.4543], ["As", 0.1231, 0.374, 0.4072], ["As", 0.3858, 0.1231, 0.4019], ["As", 0.108, 0.8708, 0.4118], ["As", 0.3913, 0.6217, 0.4074], ["As", 0.626, 0.3678, 0.407], ["As", 0.8972, 0.1306, 0.4116], ["As", 0.6118, 0.8734, 0.4051], ["As", 0.8856, 0.6338, 0.4064], ["Ga", 0.0023, 0.2514, 0.3621], ["In", 0.2413, 0.9929, 0.3628], ["Ga", 0.9987, 0.7538, 0.3618], ["In", 0.253, 0.5025, 0.3614], ["Ga", 0.505, 0.249, 0.3604], ["In", 0.7526, 0.0057, 0.3646], ["Ga", 0.5018, 0.7503, 0.3607], ["In", 0.7535, 0.5033, 0.3621], ["As", 0.1151, 0.125, 0.3165], ["As", 0.385, 0.375, 0.3165], ["As", 0.1151, 0.625, 0.3165], ["As", 0.385, 0.875, 0.3165], ["As", 0.6151, 0.125, 0.3165], ["As", 0.885, 0.375, 0.3165], ["As", 0.6151, 0.625, 0.3165], ["As", 0.885, 0.875, 0.3165], ["Ga", 0.0, 0.0, 0.2713], ["In", 0.25, 0.25, 0.2713], ["Ga", 0.0, 0.5, 0.2713], ["In", 0.25, 0.75, 0.2713], ["Ga", 0.5, 0.0, 0.2713], ["In", 0.75, 0.25, 0.2713], ["Ga", 0.5, 0.5, 0.2713], ["In", 0.75, 0.75, 0.2713], ["As", 0.1151, 0.375, 0.226], ["As", 0.385, 0.125, 0.226], ["As", 0.1151, 0.875, 0.226], ["As", 0.385, 0.625, 0.226], ["As", 0.6151, 0.375, 0.226], ["As", 0.885, 0.125, 0.226], ["As", 0.6151, 0.875, 0.226], ["As", 0.885, 0.625, 0.226], ["Ga", 0.0, 0.25, 0.1808], ["In", 0.25, 0.0, 0.1808], ["Ga", 0.0, 0.75, 0.1808], ["In", 0.25, 0.5, 0.1808], ["Ga", 0.5, 0.25, 0.1808], ["In", 0.75, 0.0, 0.1808], ["Ga", 0.5, 0.75, 0.1808], ["In", 0.75, 0.5, 0.1808], ["As", 0.1151, 0.125, 0.1356], ["As", 0.385, 0.375, 0.1356], ["As", 0.1151, 0.625, 0.1356], ["As", 0.385, 0.875, 0.1356], ["As", 0.6151, 0.125, 0.1356], ["As", 0.885, 0.375, 0.1356], ["As", 0.6151, 0.625, 0.1356], ["As", 0.885, 0.875, 0.1356], ["Ga", 0.0071, 0.9959, 0.0898], ["In", 0.2434, 0.255, 0.0899], ["Ga", 0.0021, 0.4995, 0.0909], ["In", 0.2492, 0.7491, 0.0876], ["Ga", 0.495, 0.0036, 0.0932], ["In", 0.7499, 0.2504, 0.0906], ["Ga", 0.4963, 0.5026, 0.0899], ["In", 0.7497, 0.7495, 0.0901], ["As", 0.1215, 0.3889, 0.042], ["As", 0.3744, 0.1191, 0.0469], ["As", 0.1082, 0.8671, 0.0398], ["As", 0.3871, 0.6265, 0.0395], ["As", 0.6049, 0.3704, 0.0466], ["As", 0.9064, 0.1395, 0.0474], ["As", 0.6163, 0.889, 0.0512], ["As", 0.8826, 0.6163, 0.0467], ["Ga", 0.9811, 0.2866, 1.0], ["In", 0.264, 0.9782, 0.9991], ["Ga", 0.9764, 0.7427, 0.9962], ["In", 0.2644, 0.4942, 0.9896], ["Ga", 0.5152, 0.2181, 0.0058], ["In", 0.7609, 0.0224, 0.0103], ["Ga", 0.4998, 0.7756, 0.0034], ["In", 0.7577, 0.4785, 0.0046], ["O", 0.621, 0.1109, 0.8894], ["Al", 0.2219, 0.9544, 0.5835], ["O", 0.0303, 0.2754, 0.7473], ["O", 0.1904, 0.8576, 0.6291], ["O", 0.1626, 0.107, 0.7178], ["O", 0.9772, 0.018, 0.5117], ["Si", 0.9763, 0.3484, 0.6273], ["O", 0.851, 0.8677, 0.4789], ["O", 0.6623, 0.5209, 0.9547], ["O", 0.5453, 0.3186, 0.7396], ["Al", 0.4828, 0.0933, 0.6174], ["O", 0.7163, 0.1718, 0.8177], ["O", 0.4138, 0.9382, 0.8411], ["Al", 0.5708, 0.3242, 0.6069], ["Al", 0.9863, 0.1128, 0.5713], ["Al", 0.567, 0.9934, 0.5301], ["O", 0.4697, 0.1806, 0.9511], ["Si", 0.5365, 0.6478, 0.5192], ["Al", 0.9302, 0.0361, 0.902], ["Al", 0.2051, 0.5336, 0.8185], ["O", 0.3935, 0.8669, 0.9768], ["O", 0.9312, 0.1174, 0.7173], ["Al", 0.447, 0.4416, 0.85], ["Al", 0.3683, 0.897, 0.9235], ["O", 0.8298, 0.8464, 0.555], ["Al", 0.3805, 0.3522, 0.5301], ["Al", 0.9057, 0.7722, 0.5166], ["O", 0.5568, 0.4261, 0.8928], ["Al", 0.8156, 0.7771, 0.6037], ["Al", 0.5509, 0.7843, 0.5919], ["O", 0.2715, 0.8341, 0.5528], ["Si", 0.0512, 0.8937, 0.6318], ["O", 0.7649, 0.3119, 0.8831], ["Si", 0.8833, 0.7766, 0.8953], ["Al", 0.6568, 0.647, 0.9213], ["Al", 0.7367, 0.8284, 0.9649], ["O", 0.487, 0.9811, 0.9101], ["Si", 0.1948, 0.144, 0.5198], ["O", 0.9489, 0.2682, 0.8296], ["O", 0.4233, 0.7632, 0.7619], ["O", 0.788, 0.2727, 0.7527], ["O", 0.9071, 0.4518, 0.7401], ["Al", 0.8335, 0.9739, 0.5221], ["Al", 0.2091, 0.469, 0.599], ["O", 0.6299, 0.1006, 0.7377], ["O", 0.4998, 0.1154, 0.8244], ["O", 0.7942, 0.6314, 0.6054], ["O", 0.2561, 0.642, 0.7881], ["Al", 0.6808, 0.4272, 0.8597], ["Al", 0.8351, 0.6318, 0.8433], ["O", 0.9824, 0.3343, 0.6756], ["O", 0.3525, 0.7728, 0.8971], ["O", 0.3263, 0.6129, 0.71], ["Al", 0.8924, 0.2804, 0.7128], ["Al", 0.5684, 0.452, 0.7665], ["Al", 0.3983, 0.8865, 0.7907], ["O", 0.7, 0.2436, 0.5956], ["O", 0.8938, 0.4273, 0.4756], ["O", 0.1343, 0.5909, 0.482], ["Al", 0.3513, 0.0923, 0.8114], ["O", 0.7599, 0.253, 0.6794], ["O", 0.4848, 0.6175, 0.9305], ["O", 0.2559, 0.0292, 0.5371], ["O", 0.8632, 0.6186, 0.7926], ["Al", 0.2803, 0.2886, 0.8376], ["O", 0.9491, 0.6619, 0.8799], ["O", 0.2982, 0.9883, 0.7759], ["O", 0.6378, 0.4548, 0.6177], ["O", 0.3544, 0.9986, 0.6123], ["Al", 0.2055, 0.1049, 0.9009], ["Al", 0.1277, 0.3325, 0.9192], ["O", 0.3293, 0.2284, 0.7875], ["O", 0.5681, 0.0898, 0.5703], ["Al", 0.6834, 0.9255, 0.665], ["O", 0.1928, 0.6154, 0.5685], ["O", 0.0513, 0.0826, 0.7882], ["O", 0.8452, 0.1483, 0.9214], ["Si", 0.3624, 0.6347, 0.7572], ["O", 0.7955, 0.4265, 0.8141], ["Si", 0.4496, 0.6828, 0.8877], ["O", 0.6746, 0.8331, 0.6194], ["O", 0.3116, 0.4292, 0.821], ["Al", 0.8688, 0.5156, 0.5194], ["O", 0.839, 0.0912, 0.5606], ["Al", 0.5886, 0.0746, 0.9411], ["O", 0.5736, 0.5161, 0.4994], ["Al", 0.2864, 0.0357, 0.7236], ["O", 0.9381, 0.8907, 0.9116], ["O", 0.7555, 0.469, 0.5506], ["Al", 0.321, 0.7022, 0.5699], ["Al", 0.8802, 0.3045, 0.9226], ["O", 0.3994, 0.6529, 0.5269], ["Al", 0.8142, 0.2794, 0.8045], ["O", 0.6945, 0.9631, 0.9512], ["O", 0.7974, 0.0408, 0.646], ["O", 0.1237, 0.5412, 0.8636], ["O", 0.6973, 0.0327, 0.5104], ["O", 0.2747, 0.131, 0.8546], ["Al", 0.0361, 0.3979, 0.8452], ["O", 0.4614, 0.5477, 0.7666], ["O", 0.7883, 0.7314, 0.9282], ["O", 0.2987, 0.2327, 0.5131], ["O", 0.3002, 0.4233, 0.5629], ["O", 0.0976, 0.1882, 0.5492], ["Al", 0.9981, 0.1251, 0.8344], ["O", 0.5623, 0.0283, 0.6573], ["O", 0.5197, 0.3456, 0.5536], ["O", 0.6355, 0.9557, 0.8372], ["Al", 0.5735, 0.8078, 0.7492], ["O", 0.4992, 0.8752, 0.5507], ["O", 0.0863, 0.3938, 0.6055], ["Si", 0.5273, 0.0181, 0.862], ["O", 0.8535, 0.3555, 0.975], ["Si", 0.2679, 0.4923, 0.6938], ["Si", 0.8139, 0.5073, 0.7702], ["Al", 0.3957, 0.2705, 0.7379], ["Al", 0.6369, 0.4003, 0.528], ["O", 0.3426, 0.8642, 0.4689], ["O", 0.5226, 0.9496, 0.7673], ["O", 0.3546, 0.9294, 0.6946], ["Al", 0.5127, 0.0095, 0.7103], ["O", 0.4203, 0.5899, 0.8548], ["O", 0.0476, 0.7489, 0.5267], ["O", 0.8706, 0.0599, 0.8531], ["O", 0.3942, 0.387, 0.4757], ["O", 0.727, 0.5692, 0.8739], ["Al", 0.0541, 0.4246, 0.745], ["O", 0.023, 0.2558, 0.9466], ["Al", 0.7036, 0.1568, 0.5502], ["O", 0.4749, 0.2357, 0.6293], ["O", 0.4082, 0.761, 0.6144], ["Si", 0.0518, 0.1393, 0.743], ["O", 0.1465, 0.3094, 0.8648], ["O", 0.2709, 0.5058, 0.6446], ["Al", 0.6191, 0.07, 0.7918], ["O", 0.9554, 0.8039, 0.6204], ["O", 0.9738, 0.4189, 0.8976], ["O", 0.1597, 0.4686, 0.9397], ["O", 0.3864, 0.3154, 0.8761], ["O", 0.8544, 0.8469, 0.9965], ["Si", 0.0955, 0.6215, 0.5315], ["O", 0.5802, 0.7285, 0.4829], ["O", 0.8641, 0.4237, 0.6171], ["O", 0.6398, 0.1384, 0.989], ["O", 0.8328, 0.6496, 0.5016], ["Al", 0.8888, 0.995, 0.6879], ["O", 0.4072, 0.1268, 0.7194], ["O", 0.1423, 0.4931, 0.7128], ["Al", 0.7547, 0.1571, 0.8722], ["Si", 0.7595, 0.5011, 0.6025], ["O", 0.6201, 0.7395, 0.97], ["O", 0.1557, 0.1229, 0.4715], ["O", 0.4067, 0.4007, 0.9607], ["O", 0.9384, 0.216, 0.6119], ["O", 0.0708, 0.9932, 0.5938], ["O", 0.0001, 0.5297, 0.5417], ["O", 0.5728, 0.4143, 0.8193], ["O", 0.3313, 0.3793, 0.7116], ["O", 0.5795, 0.7434, 0.8802], ["O", 0.025, 0.9525, 0.6741], ["O", 0.252, 0.9907, 0.9322], ["O", 0.6931, 0.5109, 0.7486], ["O", 0.7019, 0.2722, 0.5105], ["O", 0.4595, 0.0209, 0.4952], ["Al", 0.6596, 0.8078, 0.8381], ["Al", 0.3387, 0.8737, 0.6454], ["Al", 0.3618, 0.9164, 0.52], ["O", 0.644, 0.7544, 0.7904], ["Al", 0.5244, 0.4766, 0.9404], ["Al", 0.0532, 0.565, 0.911], ["O", 0.0645, 0.0859, 0.8839], ["O", 0.5757, 0.8617, 0.7001], ["O", 0.8034, 0.7843, 0.8532], ["O", 0.7912, 0.8944, 0.7009], ["Al", 0.6675, 0.2387, 0.7227], ["O", 0.0317, 0.6613, 0.9536], ["Al", 0.3809, 0.2789, 0.9274], ["O", 0.2389, 0.229, 0.9321], ["O", 0.5923, 0.6655, 0.5636], ["O", 0.0867, 0.4509, 0.7972], ["Al", 0.7945, 0.1841, 0.632]]}, "definitions": "The barrier for holes is the channel's valence edge less the insulator's, and that for electrons is the insulator's conduction edge less the channel's. By our own rule, the glass's valence edge passes over one filled level for every 20 anions, which in oxides usually puts it 0.2 to 0.7 eV under the highest, and with nitrogen can put it further. Its conduction edge passes over up to as many empty levels that are spread over fewer than ten atoms.", "run_times": ["r²SCAN and HSE06 on the channel's crystal in our DFT code (8 atoms): 279 s on 16 vCPUs (AMD EPYC).", "melt, quench and vibrations of the glass with PET-MAD, 6 runs (117 atoms): 1,820 to 1,961 s each on 4 vCPUs (AMD EPYC).", "r²SCAN relaxation of the glass in our DFT code, 6 runs (117 atoms): 81 to 266 s each on 16 vCPUs (AMD EPYC).", "levels of the glass in our DFT code, once with HSE06 and twice with dielectric-dependent PBE0, 6 runs (117 atoms): 115 to 319 s each on 16 vCPUs (AMD EPYC).", "melt and quench of the insulator on the channel with PET-MAD, 10 runs (269 atoms): 1,323 to 1,539 s each on 16 vCPUs (AMD EPYC).", "r²SCAN relaxation of the stack in our DFT code, 10 runs (269 atoms): 243 to 863 s each on 16 vCPUs (AMD EPYC, Intel Xeon)."]}